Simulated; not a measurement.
{"formula": "Hg2PuF4", "space_group": "C2/m", "property": "magnetic ground state among collinear orders", "method": {"name": "r²SCAN+U (U = 1 eV on Pu)", "program": "dft", "known_error": "Our tests don't give its error for the magnetic order of a compound of Np or Pu, and it can choose the wrong order, or give one to a crystal that really has none."}, "notes": ["The moments are spins alone, and a site's is that within a sphere whose radius is about 0.4 of its atom's shortest bond.", "The values with spin–orbit coupling rest on a further run, with no atom moved and the spins started along c. All the others leave it out. A small change in an actinide's spin doesn't show that the coupling matters little.", "The polarisation is averaged over about 0.1 eV.", "The moments on plutonium are the spins alone, without the orbital moment, which opposes the spin and is usually as large or larger. The real moments on plutonium, and their order, may be quite different, and in many such metals they vanish."], "caution": "Some of these results are doubtful; see the notes after them.", "structure": {"cell": {"a": 7.053, "b": 5.668, "c": 8.419, "beta": 91.98}, "sites": [["Hg", "4i", 0.28, 0, 0.5014], ["Pu", "2a", 0, 0, 0], ["F", "4e", 0.25, 0.25, 0], ["F", "4i", 0.014, 0, 0.7455]], "relaxed_in": "r²SCAN+U (U = 1 eV on Pu)", "starting_structure": "a calculated one from the Alexandria database"}, "values": {"magnetic_order": "ferromagnetic", "kind_of_order_is_decided_in_this_method": false, "net_moment_μB_per_formula_unit": 4.55, "magnetisation_T": 0.32, "site_moments_μB": {"Pu": 3.92}, "spin_polarisation_at_fermi_level_percent": 91, "with_spin_orbit": {"sizes_of_spin_moments_μB": {"Pu": 3.75}, "net_spin_moment_μB_per_formula_unit": 4.37}, "without_it_on_the_same_k_points": {"sizes_of_spin_moments_μB": {"Pu": 3.91}, "net_spin_moment_μB_per_formula_unit": 4.54}, "list_of_orders": [{"order": "spins opposed in none of the Pu–Pu pairs at 4.52 Å, none at 7.05 Å and half at 8.46 Å", "energy_meV_per_magnetic_atom": -0.2}, {"order": "spins opposed in none of the Pu–Pu pairs at 4.52 Å, none at 7.05 Å and all at 8.46 Å", "energy_meV_per_magnetic_atom": 0.0}, {"order": "parallel spins", "energy_meV_per_magnetic_atom": 0}, {"order": "spins opposed in half of the Pu–Pu pairs at 4.52 Å, all at 7.05 Å and none at 8.46 Å", "energy_meV_per_magnetic_atom": 1.6}, {"order": "spins opposed in all of the Pu–Pu pairs at 4.52 Å, none at 7.05 Å and none at 8.46 Å", "energy_meV_per_magnetic_atom": 12.5}]}, "ground_state": {"method": "r²SCAN+U", "program": "dft", "energy_above_hull_meV_per_atom": 144}, "notes_on_the_results": {"notes": ["By their coarse meshes of k-points, the list's energies can be several meV off.", "The crystal's relaxation moved far from the starting structure.", "The crystal's relaxation began in space group I4/mmm with 7 atoms in the primitive cell, and didn't keep that symmetry.", "The magnetic order is undecided, since the lowest states are too close to rank with confidence. One of them has opposed spins and no net moment, and the values are for another. The pairs that F bridges at over 140° are Pu–F–Pu at 4.52 Å (180°).", "This is the lowest state found from 13 collinear starts. The list's distances and energies, per Pu, are from rougher runs with fewer k-points, on the structure relaxed from parallel spins. With the two compared states relaxed and with the full k-points, the best other state lies within 0.1 meV per Pu of it. The list leaves out further states, from +1.7 up.", "The electrons with a U may settle in several states, and this is the lowest that a search found in this cell. The orbitals with a U have less symmetry than the starting structure, and the atoms were free to follow. An order of f orbitals can distort a crystal far more here than it really does.", "The crystal comes out as a metal with its U, which suits insulators: a U favours moments, and an order of charges or orbitals that would open a gap can be missed."]}}